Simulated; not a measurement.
{"formula": "ZrCo", "space_group": "Pm-3m", "property": "surface energy and work function", "of": {"face": "(1 0 0)", "termination": "half a plane of Zr, with Co at 1.60 Å beneath it as cut"}, "method": {"name": "r²SCAN on a slab", "program": "dft", "known_error": "In our r²SCAN tests on four faces of Fe and Ni, work functions were 0.25 to 1.0 eV too low, and Fe's mean surface energy matched measurement; other magnets' are untested."}, "notes": ["Those differ slightly, which adds to the error of any difference between the runs, and can by itself fail a check.", "The slab was started in the crystal's magnetic order, and no other was tried at the face.", "The surface stress is rough: in our test on one face of a metal, it went from 0.8 to 1.9 N/m with the mesh and the thickness.", "The moments are sizes, for each element's outermost atoms, however deep those lie. Each is within a sphere whose radius is about 0.4 of its atom's shortest bond, so a change in that bond at the face changes the value by that alone.", "The cut leaves half of one plane on each side, and a face that ends in a whole plane can have very different values.", "The cut breaks 38.8 Zr–Co (2.78 Å), 19.4 Zr–Zr (3.21 Å) and 9.7 Co–Co (3.21 Å) bonds per nm², for the two new faces together.", "The slab is bare and stoichiometric. A learned potential (PET-OMat) chose its cut and starting positions, from which r²SCAN relaxed it. A reconstruction may have been missed, and no other thickness was tried.", "The remaining notes are on the crystal's structure and ground state.", "r²SCAN can give a metal moments that are too large, or that the real one lacks, and can choose the wrong order."], "values": {"surface_energy_J_per_m2": 2.74, "work_function_eV": 3.16, "tensile_surface_stress_averaged_over_directions_N_per_m": 0.9, "outer_atoms_move_out_from_slab_middle_A": {"Zr": -0.28}, "moment_within_spheres_of_topmost_atoms_μB": {"Co": 1.2}, "their_moment_within_spheres_in_the_crystal_μB": {"Co": 1.5}}, "structure": {"cell": {"a": 3.209}, "sites": [["Zr", "1a", 0, 0, 0], ["Co", "1b", 0.5, 0.5, 0.5]], "relaxed_in": "r²SCAN", "starting_structure": "a measured one from the Crystallography Open Database", "slab": {"atoms": 20, "thickness_A": 16.0, "surface_cell": {"a": 3.21, "b": 6.42, "gamma": 90.0}}}, "ground_state": {"method": "r²SCAN", "program": "dft", "energy_above_hull_meV_per_atom": 0, "magnetic_order": "ferromagnetic"}, "notes_on_the_results": {"notes": ["Another cut of this face gives 2.39 J/m², as the mean of its two sides."]}, "run_times": {"this_property": ["The learned potential PET-OMat, first guess at the structure, which DFT may not use (2 atoms): 8 s on 4 vCPUs (AMD EPYC).", "The learned potential PET-OMat, screening and relaxations of candidate slabs, 3 runs (at most 96 atoms): from 17 s (1 face) to 35 s (7 faces) on 16 vCPUs, summing to 72 s.", "r²SCAN relaxation in a fixed cell (14 atoms, 96 k-points, spin-polarised, cell with vacuum, 5 steps): 4 s on one H100 GPU.", "r²SCAN relaxation in a fixed cell, 4 runs (spin-polarised, cell with vacuum): from 25 s (10 atoms, 144 k-points, 4 steps) to 89 s (28 atoms, 40 k-points, 5 steps) on 16 vCPUs (AMD EPYC), summing to 3.9 min.", "r²SCAN single point, 6 runs (spin-polarised): from 23 s (2 atoms, 6,069 k-points) to 3.6 min (14 atoms, 204 k-points, cell with vacuum) on 4 vCPUs, summing to 10 min.", "r²SCAN single point, 5 runs (spin-polarised, cell with vacuum): from 26 s (14 atoms, 144 k-points) to 1.9 min (28 atoms, 84 k-points) on 16 vCPUs (AMD EPYC), summing to 5.2 min.", "r²SCAN relaxation in a fixed cell, with its SCF unconverged (28 atoms, 40 k-points, spin-polarised, cell with vacuum): 11 min on 16 vCPUs (AMD EPYC).", "r²SCAN relaxation in a fixed cell (28 atoms, 40 k-points, spin-polarised, cell with vacuum, 5 steps): 33 min on 32 vCPUs (AMD EPYC).", "Together these used 24 vCPU-hours and 4 s of an H100.", "These runs were for 6 cuts of its faces together."]}}